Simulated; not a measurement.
{"formula": "Y4PdAg", "space_group": "F-43m", "property": "relaxed structure and formation energy", "method": {"name": "r²SCAN", "program": "dft", "known_error": "On alloys and other crystals with few anions or none in our tests, it missed measured formation enthalpies by 0.05 eV per atom and volumes by 1.5% on average. Its competing phases and elements may have used any of our builds. Put on one zero, their energies agreed within 0.13 meV per atom in nine of ten, but about one magnetic run in fifty ended in another state."}, "notes": ["A learned potential took the relaxation's first steps, and DFT finished it. No distortion of lower symmetry was looked for, except any that an order of spins or orbitals brings, so the crystal may be unstable against one.", "The hull is built from a list of measured and predicted phases of these elements, in the same method. Most of those were relaxed by a learned potential and then loosely by DFT, which in a few left the potential's cell as it was.", "In our tests the cohesive energies of 22 transition metals missed by 0.4 eV per atom on average, and a compound carries its elements' errors in proportion.", "The states at the Fermi level are averaged over about 0.1 eV.", "A label such as Y1 counts that element's sites, in the structure's order.", "The formation energy is relative to hcp Y (ferromagnetic in r²SCAN, unlike the real metal; the moments lower that metal by about 40 meV per Y atom), fcc Pd (ferromagnetic in r²SCAN, unlike the real metal; the moments lower that metal by about 10 meV per Pd atom) and fcc Ag.", "Our list of phases has no other structure of this formula, so none was compared."], "values": {"formation_energy_eV_per_atom": -0.426, "energy_above_hull_meV_per_atom": 3, "cohesive_energy_eV_per_atom": 4.33, "band_gap_eV": 0.0, "states_at_fermi_level_per_eV_per_atom": 0.84, "unenhanced_sommerfeld_coefficient_mJ_per_K2_per_mol_of_atoms": 1.98, "density_g_per_cm3": 6.05, "volume_Å3_per_atom": 26.08, "magnetic_order": "none", "dimensions_of_bonding": 3, "is_polar": false, "nearest_neighbours_Å": {"Y–Pd": 2.86, "Ag–Ag": 3.17, "Y–Ag": 3.22}, "neighbours": {"Y1": "3 Pd at 2.88 Å, 3 Ag at 3.26 Å and 6 Y (3 at 3.50 and 3 at 3.57 Å) [distorted icosahedron]", "Y2": "2 Ag at 3.22 Å, 2 Pd at 3.50 Å and 10 Y (2 at 3.50, 4 at 3.54 and 4 at 3.61 Å)", "Y3": "2 Pd at 2.86 Å (157° apart), 2 Ag at 3.49 Å and 10 Y (2 at 3.57, 4 at 3.61 and 4 at 3.62 Å)", "Pd": "9 Y (3 at 2.86, 3 at 2.88 and 3 at 3.50 Å)", "Ag": "3 Ag at 3.17 Å and 9 Y (3 at 3.22, 3 at 3.26 and 3 at 3.49 Å) [icosahedron]"}, "shortest_distances_of_other_pairs_Å": {"Pd–Pd": 4.0}, "lowest_mixture_of_other_formulas": [{"formula": "Y3Pd", "space_group": "Pnma", "share_of_atoms": 0.667, "formation_energy_eV_per_atom": -0.481, "structure_is_from": "the Materials Project"}, {"formula": "YAg", "space_group": "Pm-3m", "share_of_atoms": 0.333, "formation_energy_eV_per_atom": -0.323, "structure_is_from": "the Materials Project"}], "energy_above_that_mixture_meV_per_atom": 3}, "structure": {"cell": {"a": 13.578}, "sites": [["Y", "16e", 0.108, 0.108, 0.108], ["Y", "24f", 0.3155, 0, 0], ["Y", "24g", 0.5616, 0.25, 0.25], ["Pd", "16e", 0.8959, 0.8959, 0.8959], ["Ag", "16e", 0.3325, 0.3325, 0.3325]], "relaxed_in": "r²SCAN", "before_relaxation": {"source": "a calculated one from the Alexandria database", "space_group": "F-43m", "cell": {"a": 13.611}, "sites": [["Y", "16e", 0.1086, 0.1086, 0.1086], ["Y", "24f", 0.3158, 0, 0], ["Y", "24g", 0.5618, 0.25, 0.25], ["Pd", "16e", 0.8964, 0.8964, 0.8964], ["Ag", "16e", 0.3337, 0.3337, 0.3337]]}}, "notes_on_the_results": {"notes": ["No lower state came from starting with parallel or opposed spins."]}, "run_times": {"relaxation_and_ground_state": ["The learned potential PET-MAD, first guess at the structure, which DFT may not use (24 atoms): 11 s on 4 vCPUs (Intel Xeon).", "r²SCAN single point, 3 runs (24 atoms): from 30 s (4×4×4 k-mesh, light settings) to 84 s (16 k-points, spin-polarised) on 4 vCPUs (Intel Xeon), summing to 2.8 min.", "r²SCAN single point, 19 runs (spin-polarised, light settings): from 16 s (24 atoms, 4×4×4 k-mesh) to 2.0 min (48 atoms, 32 k-points) on 16 vCPUs, summing to 15 min.", "r²SCAN relaxation (24 atoms, 4×4×4 k-mesh, 5 steps): 53 s on 16 vCPUs (Intel Xeon).", "r²SCAN single point with band energies (24 atoms, 4×4×4 k-mesh, bands at 32 k-points): 29 s on 16 vCPUs (AMD EPYC).", "Together these used 4.5 vCPU-hours."]}}